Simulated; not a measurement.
{"formula": "Na2LiGaBr4", "space_group": "Imma", "property": "electric field gradients and quadrupole couplings", "method": {"name": "r²SCAN+rVV10", "program": "dft", "known_error": "In our tests on 74 crystals, 83 quadrupole couplings of various elements lay typically 10% from the measured ones, and within 25% four times in five, though small ones can be far off."}, "notes": ["The gradients are for atoms at rest. Vzz is the tensor's principal value of largest size. A coupling is the size of eQVzz/h, for the isotope's tabulated quadrupole moment Q (Stone, IAEA, INDC(NDS)-0833, 2021). A site's number counts its element's sites in the structure's order.", "The remaining notes are on the crystal's structure and ground state.", "The gap of a halide in r²SCAN+rVV10 is typically 25 to 35% too narrow, by our tests."], "caution": "Some of these results are doubtful; see the notes after them.", "structure": {"cell": {"a": 8.331, "b": 8.389, "c": 11.821}, "sites": [["Na", "4a", 0, 0, 0], ["Na", "4c", 0.25, 0.25, 0.25], ["Li", "4b", 0, 0, 0.5], ["Ga", "4d", 0.25, 0.25, 0.75], ["Br", "8h", 0, 0.0123, 0.2583], ["Br", "8i", 0.2389, 0.25, 0.4944]], "relaxed_in": "r²SCAN+rVV10", "starting_structure": "a calculated one from the Alexandria database"}, "values": {"sites": {"Na1": {"Vzz_1e21_V_per_m2": 0.134, "asymmetry": 0.39, "isotope": "23Na", "quadrupole_coupling_size_MHz": 0.336, "highest_NQR_line_MHz": 0.172}, "Na2": {"Vzz_1e21_V_per_m2": -0.164, "asymmetry": 0.34, "isotope": "23Na", "quadrupole_coupling_size_MHz": 0.412, "highest_NQR_line_MHz": 0.21}, "Li": {"Vzz_1e21_V_per_m2": -0.016, "asymmetry": 0.64, "isotope": "7Li", "quadrupole_coupling_size_MHz": 0.015, "highest_NQR_line_MHz": 0.008}, "Ga": {"Vzz_1e21_V_per_m2": 0.34, "asymmetry": 0.27, "isotope": "69Ga", "quadrupole_coupling_size_MHz": 1.43, "highest_NQR_line_MHz": 0.722}, "Br1": {"Vzz_1e21_V_per_m2": 0.94, "asymmetry": 0.87, "Vzz_axis": "along its bonds to Li and Na", "isotope": "79Br", "quadrupole_coupling_size_MHz": 7.04, "highest_NQR_line_MHz": 3.94}, "Br2": {"Vzz_1e21_V_per_m2": -0.87, "asymmetry": 0.81, "Vzz_axis": "at 16° to its shortest bond (to Na)", "isotope": "79Br", "quadrupole_coupling_size_MHz": 6.46, "highest_NQR_line_MHz": 3.57}}}, "ground_state": {"method": "r²SCAN+rVV10", "program": "dft", "energy_above_hull_meV_per_atom": 87, "magnetic_order": "none"}, "notes_on_the_results": {"notes": ["By Löwdin's projections, Br1's p orbital along the axis of Vzz holds 1.90 electrons, and the two across it 1.84 each on average; Br2's p orbital along the axis of Vzz holds 1.84 electrons, and the two across it 1.90 each on average. These counts move charge from anions to cations, so they compare only between sites with like neighbours, and to about 0.03 electron. In our tests an imbalance of under 0.2 electron followed the gradient poorly.", "Where the asymmetry is near 1, Vzz's sign and axis say little."]}, "run_times": {"this_property": ["r²SCAN+rVV10 single point with electric field gradients (16 atoms, 5×5×5 k-mesh): 10 s on 16 vCPUs (Intel Xeon).", "r²SCAN+rVV10 single point (16 atoms, 5×5×5 k-mesh): 15 s on 16 vCPUs (Intel Xeon).", "Together these used 6.7 vCPU-minutes."]}}